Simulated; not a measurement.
{"formula": "Mg2CoRh5B2", "space_group": "P4/mbm", "property": "dilute substitutional solute", "of": {"solute": "Cu"}, "method": {"name": "r²SCAN supercell, relaxed in a fixed cell and corrected for its strain", "program": "dft", "known_error": "In pure non-magnetic metals, plain r²SCAN missed 22 measured heats of solution by 0.13 eV on average and up to 0.5, 32 changes of volume by 0.6 Å³ and up to 3.8, with transition metals' the worst, and 18 bindings with a vacancy by 0.07 eV and up to 0.2, and all three heats at saturation were 0.3 to 0.7 eV too high; no compound was checked; no magnet was checked in this functional."}, "notes": ["An element's sites are numbered in the order in which the structure lists them.", "The remaining notes are on the crystal's structure and ground state.", "r²SCAN can give a metal moments that are too large, or that the real one lacks, and can choose the wrong order."], "structure": {"cell": {"a": 9.312, "c": 2.901}, "sites": [["Mg", "4g", 0.1761, 0.6761, 0], ["Co", "2a", 0, 0, 0], ["Rh", "2c", 0, 0.5, 0.5], ["Rh", "8j", 0.0712, 0.2151, 0.5], ["B", "4g", 0.3734, 0.8734, 0]], "relaxed_in": "r²SCAN", "starting_structure": "a calculated one from the Materials Cloud three-dimensional crystals database, as copied in the data set Massive Atomic Diversity"}, "values": {"replaces": "Co", "heat_of_solution_from_its_element_eV": -0.67, "chemical_potential_of_the_replaced_atom_for_that_heat_from_its_element_eV": -0.5, "heat_of_solution_at_saturation_eV": -0.09, "change_of_volume_Å3_per_solute_atom": -0.7}, "ground_state": {"method": "r²SCAN", "program": "dft", "energy_above_hull_meV_per_atom": 0, "magnetic_order": "ferromagnetic"}, "notes_on_the_results": {"notes": ["One atom of Cu took the place of one of Co or Mg or Rh or B in a ferromagnetic supercell of 80 atoms that repeats every 11.0 Å, and the atoms were relaxed in the fixed cell. Each of five unlike sites was calculated.", "Its heat of solution on Co is −0.67 eV, counted from fcc Cu (space group Fm-3m), so dissolving it gives off heat. That is for the growth of the host that favours the solute most, with a chemical potential, counted from the element at 0 K, of −0.50 eV for Co, in equilibrium with elemental Rh, solid Mg₂Rh₅B₃ (structure by analogy) and solid Mg₃Rh₅B₂ from the Materials Project. The heat would be 0.18 eV on Mg, 0.50 eV on Rh2, 0.79 eV on Rh1 and 1.53 eV on B, in the growth that favours each. So those differences needn't be site preferences. The Cu prefers the site of Co to that of Mg by 1.08 eV where the host is grown poorest in Co, the site of Co to that of Mg by 0.41 eV where it is poorest in Mg, the site of Co to that of Rh2 by 0.67 eV where it is poorest in Rh, and the site of Co to that of Rh2 by 1.04 eV where it is poorest in B. At saturation the heat on Co is −0.09 eV, with chemical potentials, counted from the elements at 0 K, of −0.08 eV for Cu and 0.00 eV for Co, in equilibrium with solid Mg₂Rh₅CuB₂ from Alexandria. That heat depends on how stable solid Mg₂Rh₅CuB₂ really is, for which only a predicted structure was used. With little or no cost even then, it may dissolve far beyond the dilute limit, or form a compound that isn't listed.", "With the Cu on Co, relaxing moves the nearest atoms: 8 Rh by 0.01 Å outwards; 2 Co by 0.04 Å inwards. The Cu stays on the site, and as nearest neighbours has 8 Rh at 2.58 Å and 2 Co at 2.86 Å. By the cell's stress and the host's bulk modulus, each atom of Cu would shrink the crystal by 0.7 Å³, or 5% of a mean atom's volume. The Cu has next to no moment. It changes the crystal's net moment by −3.21 μB.", "On Mg the Cu would change the volume by −2.9 Å³, and has 3 B at 2.51 to 2.90 Å, 10 Rh at 2.74 to 2.91 Å and 2 Mg at 2.83 Å. On Rh2 it would change the volume by −1.0 Å³, and has 2 B at 2.19 Å and 2 Co at 2.52 Å. On Rh1 it would change the volume by −0.5 Å³, and has 4 B at 2.23 Å and 4 Rh at 2.65 Å. On B it would change the volume by +10.0 Å³, and has 6 Rh at 2.35 to 2.38 Å and 3 Mg at 2.55 to 2.81 Å.", "No site between the atoms was calculated. Each cell was relaxed again after the Cu had been pushed 0.3 Å off its place, so that no symmetry could hold it. That gained no more than 0.02 eV. A lower form may still have been missed. Zero-point motion and the entropy of vibrations are left out."]}, "run_times": {"this_property": ["Choice of a supercell: 3 s on 16 vCPUs (AMD EPYC).", "r²SCAN single point, 18 runs (spin-polarised): from 53 s (20 atoms, 768 k-points) to 18 min (80 atoms, 192 k-points) on 16 vCPUs (Intel Xeon), summing to 86 min.", "r²SCAN relaxation in a fixed cell, 15 runs (80 atoms, 3×3×3 k-mesh, spin-polarised): from 69 s (4 steps) to 11 min (5 steps) on 16 vCPUs (Intel Xeon), summing to 86 min.", "Together these used 46 vCPU-hours.", "Its runs, timed or not, include those on the perfect crystal, but not any shared ones behind its elements' energies and its competing phases."]}}